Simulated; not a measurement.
{"formula": "Mg3NbRh4", "space_group": "Pmmm", "property": "electric field gradients and quadrupole couplings", "method": {"name": "r²SCAN", "program": "dft", "known_error": "In our tests on 74 crystals, 83 quadrupole couplings of various elements lay typically 10% from the measured ones, and within 25% four times in five, though small ones can be far off."}, "notes": ["The gradients are for atoms at rest. Vzz is the tensor's principal value of largest size. A coupling is the size of eQVzz/h, for the isotope's tabulated quadrupole moment Q (Stone, IAEA, INDC(NDS)-0833, 2021). A site's number counts its element's sites in the structure's order."], "caution": "Some of these results are doubtful; see the notes after them.", "structure": {"cell": {"a": 3.186, "b": 4.399, "c": 8.65}, "sites": [["Mg", "1a", 0, 0, 0], ["Mg", "2r", 0, 0.5, 0.2426], ["Nb", "1c", 0, 0, 0.5], ["Rh", "1f", 0.5, 0.5, 0], ["Rh", "1h", 0.5, 0.5, 0.5], ["Rh", "2s", 0.5, 0, 0.2647]], "relaxed_in": "r²SCAN", "starting_structure": "a calculated one from the Alexandria database"}, "values": {"sites": {"Mg1": {"Vzz_1e21_V_per_m2": -0.7, "asymmetry": 0.79, "isotope": "25Mg", "quadrupole_coupling_size_MHz": 3.35, "highest_NQR_line_MHz": 0.917}, "Mg2": {"Vzz_1e21_V_per_m2": 0.21, "asymmetry": 0.01, "isotope": "25Mg", "quadrupole_coupling_size_MHz": 1.01, "highest_NQR_line_MHz": 0.302}, "Nb": {"Vzz_1e21_V_per_m2": 3.95, "asymmetry": 0.01, "Vzz_axis": "along b", "isotope": "93Nb", "quadrupole_coupling_size_MHz": 30.6, "highest_NQR_line_MHz": 5.1}, "Rh1": {"Vzz_1e21_V_per_m2": 1.65, "asymmetry": 0.93}, "Rh2": {"Vzz_1e21_V_per_m2": -5.74, "asymmetry": 0.62}, "Rh3": {"Vzz_1e21_V_per_m2": -5.89, "asymmetry": 0.13}}}, "ground_state": {"method": "r²SCAN", "program": "dft", "energy_above_hull_meV_per_atom": 34, "magnetic_order": "none"}, "notes_on_the_results": {"notes": ["By Löwdin's projections, Nb's d orbitals hold 4.16 electrons, and dxy + dx²−y² − (dxz + dyz)/2 − dz² is +0.09, with z along the axis of Vzz. These counts move charge from anions to cations, so they compare only between sites with like neighbours, and to about 0.03 electron. A positive imbalance makes Vzz more positive, but uneven p orbitals, which aren't counted, often outweigh it.", "At Mg1, Mg2, Rh1, Rh2 and Rh3, a coarser mesh of k-points may change the gradient by up to a quarter, or by 0.04 × 10²¹ V/m² where it is small.", "Where the asymmetry is near 1, Vzz's sign and axis say little.", "The remaining notes are on the crystal's structure and ground state.", "The crystal lies 34 meV per atom above another structure of this formula, one built by analogy with a form of Mg₃Rh₄As, in space group I4/mmm."]}, "run_times": {"this_property": ["r²SCAN single point with electric field gradients, 2 runs (8 atoms): 15 s (1,540 k-points) and 21 s (3,192 k-points) on 16 vCPUs (AMD EPYC).", "r²SCAN single point (8 atoms, 704 k-points): 30 s on 4 vCPUs (AMD EPYC).", "Together these used 12 vCPU-minutes."]}}